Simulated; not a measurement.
{"series": "Ions by the loss of Cl from CCl2IX, in the gas", "what_changes": "the ligand X", "about": "These values are gathered from the members' own records, and the series may have further members that aren't given here. A pair of members is compared in the methods that have both. The methods disagree on it if two put it in opposite orders, each by more than any stated margin, and it's otherwise too close to tell if one is within that margin. Signs are counted likewise. A percentage is null where the mean size is within the margin. Agreement between methods doesn't show that they're right.", "quantities": [{"quantity": "the threshold at 0 K of dissociative attachment, with the electron on what is lost, in eV", "methods_and_checks": ["A threshold is the least energy that an electron has to bring for the parts at rest, with no barrier or resonance calculated, and a negative one means that the step gives out energy. Single points in PySCF, in a triple-zeta basis with diffuse functions (quadruple zeta for CCSD(T)), on ωB97X-D3(BJ) structures, with a shared spin–orbit shift and, unless the value is vertical, zero-point energy. A member may never have been made. Each ion has the lowest form that any start reached. Other isomers weren't searched for, and may lie lower. Thresholds of attachment aren't checked against measurements."], "members": [{"member": "e⁻ + CHCl2I → CHClI + Cl⁻ (X = H)", "ωB97M-V": -0.43, "PBE0-D3(BJ)": -0.46, "r²SCAN-D4": -0.61, "B2GP-PLYP-D3(BJ)": -0.45, "CCSD(T)": -0.42}, {"member": "e⁻ + CFCl2I → CFClI + Cl⁻ (X = F)", "ωB97M-V": -0.39, "PBE0-D3(BJ)": -0.47, "r²SCAN-D4": -0.59, "B2GP-PLYP-D3(BJ)": -0.45, "CCSD(T)": -0.39}, {"member": "e⁻ + CCl2BrI → CClBrI + Cl⁻ (X = Br)", "ωB97M-V": -0.68, "PBE0-D3(BJ)": -0.76, "r²SCAN-D4": -0.89, "B2GP-PLYP-D3(BJ)": -0.7, "CCSD(T)": -0.67}], "agreement": {"margin": 0.05, "all methods": {"on_each_member's_sign": {"agree": 3, "disagree": 0}, "on_each_pair's_order": {"agree": 2, "disagree": 0, "too_close_to_tell": 1}}, "PBE0-D3(BJ) against ωB97M-V": {"on_each_member's_sign": {"agree": 3, "disagree": 0}, "on_each_pair's_order": {"agree": 2, "disagree": 0, "too_close_to_tell": 1}, "mean_difference": -0.0633, "mean_absolute_difference_as_percent_of_the_mean_size": 12.7, "mean_absolute_difference_in_changes_between_members_as_percent_of_their_mean_size": 17.2}, "r²SCAN-D4 against ωB97M-V": {"on_each_member's_sign": {"agree": 3, "disagree": 0}, "on_each_pair's_order": {"agree": 2, "disagree": 0, "too_close_to_tell": 1}, "mean_difference": -0.197, "mean_absolute_difference_as_percent_of_the_mean_size": 39.3, "mean_absolute_difference_in_changes_between_members_as_percent_of_their_mean_size": 10.3}, "B2GP-PLYP-D3(BJ) against ωB97M-V": {"on_each_member's_sign": {"agree": 3, "disagree": 0}, "on_each_pair's_order": {"agree": 2, "disagree": 0, "too_close_to_tell": 1}, "mean_difference": -0.0333, "mean_absolute_difference_as_percent_of_the_mean_size": 6.7, "mean_absolute_difference_in_changes_between_members_as_percent_of_their_mean_size": 13.8}, "CCSD(T) against ωB97M-V": {"on_each_member's_sign": {"agree": 3, "disagree": 0}, "on_each_pair's_order": {"agree": 2, "disagree": 0, "too_close_to_tell": 1}, "mean_difference": 0.00667, "mean_absolute_difference_as_percent_of_the_mean_size": 1.3, "mean_absolute_difference_in_changes_between_members_as_percent_of_their_mean_size": 3.4}}}, {"quantity": "the threshold at 0 K of dissociative ionisation, in eV", "methods_and_checks": ["A threshold is the least energy that an electron has to bring for the parts at rest, with no barrier or resonance calculated, and a negative one means that the step gives out energy. Single points in PySCF, in a triple-zeta basis with diffuse functions (quadruple zeta for CCSD(T)), on ωB97X-D3(BJ) structures, with a shared spin–orbit shift and, unless the value is vertical, zero-point energy. A member may never have been made. Each ion has the lowest form that any start reached. Other isomers weren't searched for, and may lie lower. The check that follows covers only the members that are marked as within it. On 16 measured thresholds of dissociative ionisation (of halomethanes, three hydrides and three carbonyls), ωB97M-V is off by a mean of 0.25 eV (2.1%), which passes the limit of 3% that was set beforehand, as do its trends."], "members": [{"member": "e⁻ + CHCl2I → CHClI⁺ + Cl + 2 e⁻ (X = H)", "note": "It's within the check.", "ωB97M-V": 11.15, "PBE0-D3(BJ)": 11.11, "r²SCAN-D4": 11.0, "B2GP-PLYP-D3(BJ)": 11.0, "CCSD(T)": 11.08}, {"member": "e⁻ + CFCl2I → CFClI⁺ + Cl + 2 e⁻ (X = F)", "note": "It's within the check.", "ωB97M-V": 11.03, "PBE0-D3(BJ)": 10.99, "r²SCAN-D4": 10.91, "B2GP-PLYP-D3(BJ)": 10.91, "CCSD(T)": 11.02}, {"member": "e⁻ + CCl2BrI → CClBrI⁺ + Cl + 2 e⁻ (X = Br)", "note": "It's within the check.", "ωB97M-V": 10.64, "PBE0-D3(BJ)": 10.52, "r²SCAN-D4": 10.4, "B2GP-PLYP-D3(BJ)": 10.47, "CCSD(T)": 10.6}], "agreement": {"margin": 0.05, "all methods": {"on_each_member's_sign": {"agree": 3, "disagree": 0}, "on_each_pair's_order": {"agree": 3, "disagree": 0}}, "PBE0-D3(BJ) against ωB97M-V": {"on_each_member's_sign": {"agree": 3, "disagree": 0}, "on_each_pair's_order": {"agree": 3, "disagree": 0}, "mean_difference": -0.0667, "mean_absolute_difference_as_percent_of_the_mean_size": 0.6, "mean_absolute_difference_in_changes_between_members_as_percent_of_their_mean_size": 15.7}, "r²SCAN-D4 against ωB97M-V": {"on_each_member's_sign": {"agree": 3, "disagree": 0}, "on_each_pair's_order": {"agree": 3, "disagree": 0}, "mean_difference": -0.17, "mean_absolute_difference_as_percent_of_the_mean_size": 1.6, "mean_absolute_difference_in_changes_between_members_as_percent_of_their_mean_size": 23.5}, "B2GP-PLYP-D3(BJ) against ωB97M-V": {"on_each_member's_sign": {"agree": 3, "disagree": 0}, "on_each_pair's_order": {"agree": 3, "disagree": 0}, "mean_difference": -0.147, "mean_absolute_difference_as_percent_of_the_mean_size": 1.3, "mean_absolute_difference_in_changes_between_members_as_percent_of_their_mean_size": 9.8}, "CCSD(T) against ωB97M-V": {"on_each_member's_sign": {"agree": 3, "disagree": 0}, "on_each_pair's_order": {"agree": 3, "disagree": 0}, "mean_difference": -0.04, "mean_absolute_difference_as_percent_of_the_mean_size": 0.4, "mean_absolute_difference_in_changes_between_members_as_percent_of_their_mean_size": 11.8}}}, {"quantity": "the threshold at 0 K of dissociative attachment, with the electron on what remains, in eV", "methods_and_checks": ["A threshold is the least energy that an electron has to bring for the parts at rest, with no barrier or resonance calculated, and a negative one means that the step gives out energy. Single points in PySCF, in a triple-zeta basis with diffuse functions (quadruple zeta for CCSD(T)), on ωB97X-D3(BJ) structures, with a shared spin–orbit shift and, unless the value is vertical, zero-point energy. A member may never have been made. Each ion has the lowest form that any start reached. Other isomers weren't searched for, and may lie lower. Thresholds of attachment aren't checked against measurements."], "members": [{"member": "e⁻ + CHCl2I → CHClI⁻ + Cl (X = H)", "ωB97M-V": 1.5, "PBE0-D3(BJ)": 1.56, "r²SCAN-D4": 1.43, "B2GP-PLYP-D3(BJ)": 1.48, "CCSD(T)": 1.41}, {"member": "e⁻ + CFCl2I → CFClI⁻ + Cl (X = F)", "ωB97M-V": 0.89, "PBE0-D3(BJ)": 0.91, "r²SCAN-D4": 0.73, "B2GP-PLYP-D3(BJ)": 0.84, "CCSD(T)": 0.8}, {"member": "e⁻ + CCl2BrI → CClBrI⁻ + Cl (X = Br)", "ωB97M-V": 0.67, "PBE0-D3(BJ)": 0.64, "r²SCAN-D4": 0.46, "B2GP-PLYP-D3(BJ)": 0.6, "CCSD(T)": 0.53}], "agreement": {"margin": 0.05, "all methods": {"on_each_member's_sign": {"agree": 3, "disagree": 0}, "on_each_pair's_order": {"agree": 3, "disagree": 0}}, "PBE0-D3(BJ) against ωB97M-V": {"on_each_member's_sign": {"agree": 3, "disagree": 0}, "on_each_pair's_order": {"agree": 3, "disagree": 0}, "mean_difference": 0.0167, "mean_absolute_difference_as_percent_of_the_mean_size": 3.6, "mean_absolute_difference_in_changes_between_members_as_percent_of_their_mean_size": 10.8}, "r²SCAN-D4 against ωB97M-V": {"on_each_member's_sign": {"agree": 3, "disagree": 0}, "on_each_pair's_order": {"agree": 3, "disagree": 0}, "mean_difference": -0.147, "mean_absolute_difference_as_percent_of_the_mean_size": 14.4, "mean_absolute_difference_in_changes_between_members_as_percent_of_their_mean_size": 16.9}, "B2GP-PLYP-D3(BJ) against ωB97M-V": {"on_each_member's_sign": {"agree": 3, "disagree": 0}, "on_each_pair's_order": {"agree": 3, "disagree": 0}, "mean_difference": -0.0467, "mean_absolute_difference_as_percent_of_the_mean_size": 4.6, "mean_absolute_difference_in_changes_between_members_as_percent_of_their_mean_size": 6.0}, "CCSD(T) against ωB97M-V": {"on_each_member's_sign": {"agree": 3, "disagree": 0}, "on_each_pair's_order": {"agree": 3, "disagree": 0}, "mean_difference": -0.107, "mean_absolute_difference_as_percent_of_the_mean_size": 10.5, "mean_absolute_difference_in_changes_between_members_as_percent_of_their_mean_size": 6.0}}}]}